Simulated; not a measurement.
{"formula": "BaCuAs", "space_group": "I4_1md", "property": "spin–orbit splittings at the band edges", "method": {"name": "r²SCAN with spin–orbit coupling", "program": "dft", "known_error": "In our tests on 11 semiconductors with no atom heavier than tellurium, r²SCAN's split-off energies were typically 5% under the measured ones (in Carrier and Wei, arXiv:cond-mat/0403409), while its gaps are usually too narrow, and its spin splittings have had only one test against measurement (Sakano et al., arXiv:1205.3005)."}, "notes": ["The bands, and so the gap, were made self-consistent with spin–orbit coupling, with no atom moved.", "Coordinates of k are in the reciprocal axes of the conventional cell."], "caution": "Some of these results are doubtful; see the notes after them.", "structure": {"cell": {"a": 4.437, "c": 14.918}, "sites": [["Ba", "4a", 0, 0, 0], ["Cu", "4a", 0, 0, 0.4145], ["As", "4a", 0, 0, 0.582]], "relaxed_in": "r²SCAN+rVV10", "starting_structure": "a calculated one from the Alexandria database"}, "values": {"r²SCAN_gap_without_the_coupling_eV": 0.25, "r²SCAN_gap_with_the_coupling_eV": 0.25, "valence_top_at": "near k = (0.11, 0.01, 0)", "conduction_bottom_at": "Γ", "valence_spin_splitting_meV": 1, "conduction_spin_splitting_meV": 0, "conduction_spin_splitting_coefficient_α_eV_Å": 0.16}, "ground_state": {"method": "r²SCAN+rVV10", "program": "dft", "energy_above_hull_meV_per_atom": 42, "magnetic_order": "none"}, "notes_on_the_results": {"notes": ["r²SCAN's gap with the coupling, 0.25 eV, is well under HSE06's with spin–orbit coupling, 0.71, which can make the spin splittings many times too large.", "Without the coupling, neither edge is a threefold level that lies clear of the other bands, so no split-off energy is given.", "Spins at the valence edge: the band's two branches lie within 1 meV of each other. The edge lies 0.158 Å⁻¹ from Γ, where time reversal makes them meet, and 29 meV higher than the band there. That is more than the splitting, so the edge has been moved by something else, and no linear coefficient describes it. Close to Γ the band's branches part by 2αk, with α of 0.11 eV Å across [0 0 1] and next to nothing along it, which doesn't count as the edge's.", "Spins at the conduction edge: the band's two branches lie within 1 meV of each other. Near Γ they part by 2αk, with a linear coefficient α of 0.16 eV Å across [0 0 1] and next to nothing along it. The spins circle round the point at right angles to k, in Rashba's pattern. Their component along any one axis makes up at most 50% of their squared length, with each direction of k weighted by its splitting squared. Rashba's pattern makes up 100% of the spins' squared length, with the same weights.", "The remaining notes are on the crystal's structure and ground state.", "The crystal lies 42 meV per atom above another structure of this formula, one from the Materials Project in space group P6_3/mmc.", "In r²SCAN+rVV10, a gap as narrow as this crystal's is often half the real one, or less."]}, "run_times": {"this_property": ["r²SCAN single point, 2 runs (6 atoms): 6 s (75 k-points) and 11 s (243 k-points) on 4 vCPUs (Intel Xeon).", "r²SCAN single point with band energies, 2 runs (6 atoms, 147 k-points): 13 s (bands at 26 k-points) and 21 s (bands at 88 k-points) on 4 vCPUs (Intel Xeon).", "r²SCAN+SOC single point with band energies (6 atoms, 100 k-points, with a search for the band edges over many further k-points): 24 s on 16 vCPUs (Intel Xeon).", "Together these used 9.8 vCPU-minutes."]}}